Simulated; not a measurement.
{"formula": "CaLaNi2As2", "space_group": "P-3m1", "property": "optical response and colour of a metal", "method": {"name": "r²SCAN", "program": "dft", "known_error": "In our tests on 21 metals, its reflectance near 633 nm missed the measured one by 4 percentage points in the median, but by 19 to 28 in copper, TiN and AuAl₂, and in an earlier test by 38 in VN."}, "notes": ["The spectrum is that of independent particles, without local fields or spin–orbit coupling. The free electrons' damping isn't calculated, but taken as 0.1 eV. The transitions between bands are smeared by 0.1 eV, and their lifetimes, which would smooth peaks and dips, are left out.", "A reflectance is a flat surface's at normal incidence, and the colour is that of its mirror reflection in daylight. They and ε are means over polarisations. The film is free-standing and has that mean ε, and the sunlight is AM1.5G. The sphere is far smaller than the wavelength, and a value for a range is a mean over photon energy. The dip is the lowest clear local minimum from 390 to 750 nm, and its place is only rough.", "r²SCAN misplaces the f levels of La, so the transitions from or to them are unreliable.", "The lowest plasmon is taken as the first energy at which ε₁ rises through zero with an ε₂ under 2, or under 5 if that zero is sharp. The strongest peak of energy loss can lie far higher. Over 8 eV ε₁ often grazes zero, so the plasmon can be many eV wide, and another zero could have counted. Its energy hasn't been tested against measurement."], "structure": {"cell": {"a": 4.075, "c": 8.296}, "sites": [["Ca", "1a", 0, 0, 0], ["La", "1b", 0, 0, 0.5], ["Ni", "2d", "1/3", "2/3", 0.2517], ["As", "2d", "1/3", "2/3", 0.7572]], "relaxed_in": "r²SCAN", "starting_structure": "a guess, made by putting other elements into a structure that a learned potential had relaxed, and scaling its cell"}, "values": {"unscreened_plasma_energy_of_free_electrons_eV": 3.34, "least_unscreened_plasma_energy_over_polarisations_eV": 0.56, "polarisation_of_plasmon_and_onset": "across c", "lowest_plasmon_eV": 14.2, "interband_onset_eV": null, "reflectance_percent": {"450 nm": 32, "550 nm": 46, "633 nm": 43, "650 nm": 42}, "permittivity_at_633_nm": {"ε1": 3.9, "ε2": 13}, "dip_in_reflectance": {"wavelength_nm": 710, "reflectance_percent": 40}, "interband_ε2": {"0.5 eV": 41, "0.75 eV": 30, "1 eV": 15, "1.25 eV": 13, "1.5 eV": 9.2, "2 eV": 13, "3 eV": 7.9, "5 eV": 6.7}, "colour_CIELAB": {"L*": 71, "a*": -1, "b*": 14, "C*": 15}, "sunlight_absorbed_by_an_opaque_piece_percent": 53, "daylight_through_a_10_nm_film_percent": 40, "width_of_hyperbolic_range_eV": 0.05, "absorption_of_a_small_sphere_in_water_um2_per_um3": {"400 to 700 nm": 20, "700 to 1350 nm": 9.4}, "mean_interband_ε2_from_800_to_2500_nm": 20}, "ground_state": {"method": "r²SCAN", "program": "dft", "energy_above_hull_meV_per_atom": 14, "magnetic_order": "none"}, "notes_on_the_results": {"notes": ["The free electrons' plasma energy is 3.34 eV (4.1 across c and 0.6 along c). The plasmon is given for light polarised across c, where the crystal conducts best. That polarisation's ε₁ first rises through zero at 1.65 eV, but with an ε₂ of 8.7 that is too damped to count as a plasmon. The lowest zero that is sharp, or has little loss, is the plasmon at 14.20 eV.", "Up to 8 eV, the mean ε₂ of the transitions between bands has local peaks of 40 at 0.6 eV, 13 at 2.0 eV, 7.9 at 4.2 eV and 8.7 at 6.2 eV. For light polarised across c, the ε₂ of the transitions between bands is already over 1 at 0.3 eV, the lowest energy that is looked at, so no onset is given. A clear window, in which it stays under 1 just above the plasmon, is looked for only where the plasmon lies under 5 eV.", "At 633 nm, depending on the polarisation, it reflects 41% across c and 46% along c, a contrast of 5 points.", "Between 0.5 and 5 eV, a small sphere of it in water absorbs with its most prominent peak at 2.38 eV, where its cross-section for each volume is 29 μm² per μm³ and ε is −0.73 + 6.1i for the polarisation that absorbs most. By 5 eV that cross-section has risen further, to 43. The sphere's plasmon needs ε₁ near −3.5 and a small ε₂.", "From 0.3 eV, the lowest energy that is looked at, to 0.35 eV the crystal is hyperbolic: ε₁ is negative for one polarisation and positive for another, and in both larger in size than ε₂. The loss matters least at 0.30 eV, where ε is −111 + 81i across c and 28 + 11i along c. Its upper end is set by the negative ε₁, and just beyond it ε is −64 + 68i across c."]}, "run_times": {"this_property": ["r²SCAN single point with independent-particle optics (6 atoms, 576 k-points, 106 bands, k·p interpolation between the k-points): 70 s on 4 vCPUs (AMD EPYC)."]}}